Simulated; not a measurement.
{"material": "amorphous Si₇₂La₂₈ oxynitride with 22% N", "family": "silicate, aluminate and oxynitride glasses", "design": {"Al": 0, "Mg": 0, "Sr": 0, "La": 28, "Y": 0, "Sc": 0, "Ta": 0, "Ti": 0, "nitrogen": 22}, "nominal_atomic_percent": {"Si": 26.91, "La": 10.46, "O": 48.85, "N": 13.78}, "method": "A learned potential (a NEP fitted to r²SCAN) cooled 16 melts of about 400 atoms from 3986 K at 7 K/ps in LAMMPS. Anions were kept from pairing in the melts, and any percentage of N in the name is of the anions. The densities and neighbours are the potential's, at 300 K, over the 16 that stayed amorphous. The mean coordination counts the anions around a cation, which lie within 3.2 Å of La and 2.1 Å of Si, or 0.1 Å more for nitrogen. The neighbours are counted in the same way. The rest are means over small cells, which the potential quenched faster. r²SCAN in the DFT code relaxed the atoms without spin, in a cell whose volume the potential had set, and HSE06 was run on the result. A gap lies between a cell's highest filled and lowest empty levels at Γ, so tail and defect states count. The formation energy is from the elements' crystals and O₂ and N₂ molecules, with no correction. The quench is many orders of magnitude faster than any real melt's, and the glass has no hydrogen or pores, so a deposited film may be denser or lighter. This composition may crystallise, unmix or lose nitrogen when it is really melted.", "check_against_measurements": {"summary": "This method's density was compared with 56 measurements on bulk silicate, aluminate and oxynitride glasses, of which 23 were new after the potential's last refit. It was 4% low on average and 11% low at worst, in the only glass with Ta, and a change between two glasses was off by 3.7% (root mean square). Only one glass had Ti, and every one with nitrogen also had Mg, Sr, Sc, Y or La. The number density is the same quantity over the known mean mass, so it has the same errors. No deposited film was compared, and nor was any gap, formation energy or coordination number.", "properties": {"density": {"bar": "met", "least_change_taken_as_resolved": "8%"}, "number density": {"bar": "met", "least_change_taken_as_resolved": "8%"}}}, "density_g_per_cm3": {"mean": 3.741, "standard_error": 0.009}, "atoms_per_nm3": {"mean": 70.762, "standard_error": 0.184}, "mean_coordination": {"mean": 4.85, "standard_error": 0.011}, "formation_energy_ev_per_atom": {"mean": -2.701, "standard_error": 0.015}, "r2scan_gap_ev": {"mean": 3.659, "standard_error": 0.071}, "hse06_gap_ev": {"mean": 4.731, "standard_error": 0.116}, "each_glass_density_g_per_cm3": [3.71, 3.751, 3.754, 3.771, 3.784, 3.791, 3.771, 3.744, 3.77, 3.703, 3.737, 3.736, 3.709, 3.688, 3.671, 3.759], "neighbours": {"La": {"O": {"number": 5.77, "distance_angstrom": 2.584}, "N": {"number": 1.259, "distance_angstrom": 2.693}}, "Si": {"O": {"number": 2.77, "distance_angstrom": 1.645}, "N": {"number": 1.234, "distance_angstrom": 1.72}}}, "small_cells": {"asked": 6, "relaxed": 6, "with_hse06": 6, "whose_relaxation_ended_early": 0, "with_crystalline_order": 0}, "run_times": ["a learned potential's quench at 7 K/ps in LAMMPS, 4 melts to a run, 4 runs (399 to 401 atoms): 3,791 to 4,549 s each on 4 vCPUs (AMD EPYC).", "a learned potential's quench of 6 small cells in LAMMPS (80 atoms): 230 s on 4 vCPUs (AMD EPYC).", "r²SCAN relaxation, 6 runs (78 to 83 atoms): 27 to 73 s each on 16 vCPUs (AMD EPYC, Intel Xeon).", "r²SCAN single point, 6 runs (78 to 83 atoms): 6 to 16 s each on 16 vCPUs (AMD EPYC, Intel Xeon).", "HSE06 single point, 6 runs (78 to 83 atoms): 15 to 44 s each on 16 vCPUs (AMD EPYC, Intel Xeon)."]}